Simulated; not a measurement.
{"formula": "Ca4AuBi2", "space_group": "R-3m", "property": "optical response and colour of a metal", "method": {"name": "r²SCAN+rVV10", "program": "dft", "known_error": "In our tests on 21 metals, its reflectance near 633 nm missed the measured one by 4 percentage points in the median, but by 19 to 28 in copper, TiN and AuAl₂, and in an earlier test by 38 in VN."}, "notes": ["The spectrum is that of independent particles, without local fields or spin–orbit coupling. The free electrons' damping isn't calculated, but taken as 0.1 eV. The transitions between bands are smeared by 0.1 eV, and their lifetimes, which would smooth peaks and dips, are left out.", "A reflectance is a flat surface's at normal incidence, and the colour is that of its mirror reflection in daylight. They and ε are means over polarisations. The film is free-standing and has that mean ε, and the sunlight is AM1.5G. The sphere is far smaller than the wavelength, and a value for a range is a mean over photon energy. The dip is the lowest clear local minimum from 390 to 750 nm, and its place is only rough.", "The lowest plasmon is taken as the first energy at which ε₁ rises through zero with an ε₂ under 2, or under 5 if that zero is sharp. The strongest peak of energy loss can lie far higher. Over 8 eV ε₁ often grazes zero, so the plasmon can be many eV wide, and another zero could have counted. Its energy hasn't been tested against measurement."], "values": {"unscreened_plasma_energy_of_free_electrons_eV": 2.52, "polarisation_of_plasmon_and_onset": "none, as they are those of the mean ε", "lowest_plasmon_eV": 10.56, "interband_onset_eV": null, "reflectance_percent": {"450 nm": 55, "550 nm": 40, "633 nm": 34, "650 nm": 34}, "permittivity_at_633_nm": {"ε1": 9.7, "ε2": 7.8}, "dip_in_reflectance": {"wavelength_nm": 400, "reflectance_percent": 48}, "interband_ε2": {"0.5 eV": 16, "0.75 eV": 16, "1 eV": 11, "1.25 eV": 4.2, "1.5 eV": 6.1, "2 eV": 7.5, "3 eV": 12, "5 eV": 4.6}, "colour_CIELAB": {"L*": 69, "a*": -2, "b*": -15, "C*": 15}, "sunlight_absorbed_by_an_opaque_piece_percent": 60, "daylight_through_a_10_nm_film_percent": 35, "width_of_hyperbolic_range_eV": 0.0, "absorption_of_a_small_sphere_in_water_um2_per_um3": {"400 to 700 nm": 11, "700 to 1350 nm": 7.0}, "mean_interband_ε2_from_800_to_2500_nm": 10}, "structure": {"cell": {"a": 5.306, "c": 26.212}, "sites": [["Ca", "6c", 0, 0, 0.121], ["Ca", "6c", 0, 0, 0.3705], ["Au", "3a", 0, 0, 0], ["Bi", "6c", 0, 0, 0.2446]], "relaxed_in": "r²SCAN+rVV10", "starting_structure": "a calculated one from the Alexandria database"}, "ground_state": {"method": "r²SCAN+rVV10", "program": "dft", "energy_above_hull_meV_per_atom": 109, "magnetic_order": "none"}, "notes_on_the_results": {"notes": ["The free electrons' plasma energy is 2.52 eV (2.5 across c and 2.6 along c). The mean ε₁ first rises through zero at 0.54 eV, but with an ε₂ of 21 that is too damped to count as a plasmon. The lowest zero that is sharp, or has little loss, is the plasmon at 10.56 eV. By axis, the lowest plasmons are: none under 8 eV (a zero at 0.70 eV is too damped) across c and 1.18 eV (a zero at 0.46 eV is too damped) along c.", "Up to 8 eV, the mean ε₂ of the transitions between bands has local peaks of 17 at 0.6 eV, 24 at 2.6 eV and 7.1 at 5.8 eV. It is already over 1 at 0.3 eV, the lowest energy that is looked at, so no onset is given. A clear window, in which it stays under 1 just above the plasmon, is looked for only where the plasmon lies under 5 eV.", "Between 0.5 and 5 eV, a small sphere of it in water absorbs with its most prominent peak at 4.88 eV, where its cross-section for each volume is 82 μm² per μm³ and ε is −0.78 + 4.6i for the polarisation that absorbs most. The sphere's plasmon needs ε₁ near −3.5 and a small ε₂.", "From 0.79 eV to 1.18 eV, ε₁ is negative for one polarisation and positive for another, and that is the widest of several such stretches. But to count as hyperbolic it has to be larger in size than ε₂ in both, and no such range is 0.05 eV wide. Within that stretch it comes nearest at 1.14 eV, where ε is 2.7 + 6.8i across c and −1.9 + 5.1i along c.", "The remaining notes are on the crystal's structure and ground state.", "Spin–orbit coupling takes the ground state's density of states at the Fermi level from 0.50 to 0.61 per eV per atom."]}, "run_times": {"this_property": ["r²SCAN+rVV10 single point with independent-particle optics (7 atoms, 256 k-points, 123 bands, k·p interpolation between the k-points): 67 s on 4 vCPUs (Intel Xeon)."]}}